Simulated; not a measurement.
{"compound": "Cu(C13H17N2)2", "formula": "C26H34CuN4", "g_per_mol": 466.1, "ligands_with_charges_guessed_from_their_bond_lengths": {"C13H17N2": "CCN=C(C)C=C([N-]C)c1ccccc1, bound by 2 N"}, "crystal": "The start is a measured structure (at 293 K, Park and Marshall, 2005, doi:10.1021/ja051158s; COD 4119096). As it's used here, it's in P-1 and is made of molecules, with 2 C26H34CuN4 in a primitive cell.", "method": "Plane-wave PAW DFT in VASP 6.6.1, at 520 eV, without spin–orbit coupling. rev-vdW-DF2 relaxed the crystal, with its cell and in its starting symmetry unless a mode at Γ proved clearly unstable, and the free molecule. r²SCAN-D4, r²SCAN+rVV10 and, in all but the dearest crystals, PBE0-D4 are single points on those structures. The compound is taken to stay this crystal and to evaporate whole: melting, other crystal forms, the loss of a ligand and decomposition weren't calculated, so a value doesn't show that it can be sublimed. Each molecule is in a cube that keeps it over 9 Å from its images, with a dipole correction. The crystal's k-mesh is 2×2×2 for its energies, in a primitive cell of 10.1×11.1×11.7 Å, and repeats over at least 10.5 Å for its relaxation. PBE0's exact exchange is cut off at 7 Å in both phases. No larger or smaller molecule was tried in the vapour. Its vibrations weren't calculated, so it has no vapour pressure, and the crystal's stability is untested.", "known_errors": ["In a check against measurements, rev-vdW-DF2 met our marks for enthalpies and temperatures, but missed our mark for changes between like compounds. They're mostly halides, carbonyls, cyclopentadienyls and β-diketonates, with no amide or alkoxide. Some vibrations, single points and gases' shapes were redone after its first scores.", "On 69 measured crystals the enthalpy's mean error was 13% in rev-vdW-DF2, 13% in r²SCAN-D4, 19% in r²SCAN+rVV10 and 11% in PBE0-D4, with biases of +8%, +3%, +17% and +3%. Part of that is the measurements', as two of one compound differ by 13% on average, in the 39 that have several. In rev-vdW-DF2 the change between 92 like pairs was off by 14 kJ/mol (81% of its mean size), with the right sign in 40 of the 53 changes of 10 kJ/mol or more.", "On 29, the kelvins at which a measured pressure is reached were off by 8%, 12%, 8% and 12%, in that order of methods, and the pressures by a mean 1.0, 1.6, 1.0 and 1.7 powers of ten. For the 16 metal-organics, hypothetical packings included, log10 of the calculated pressure over the measured one averaged +1.2, +1.9, +0.1 and +2.4, and 9 M(acac)3's entropies of sublimation were 12 to 20% too high, which r²SCAN+rVV10's high enthalpies offset.", "Hypothetical packings were off by 24% in 25 enthalpies and 15% in 6 temperatures, in rev-vdW-DF2. The worst temperature, ZrBr4's, was off by -44%.", "A second DFT program, our DFT code, repeated 44 early crystals' static energies on the same structures. It differed by a mean 1.5% in r²SCAN+rVV10, but was always lower in rev-vdW-DF2: by 4 to 7% for compounds with carbon, and by up to 18% for halides.", "In small crystals, 680 eV (six tested) or finer grids (five) moved the static energies by 0.6% at most. Another 3 Å on the least vacuum and the mesh's least repeat (eleven) moved them by up to 0.3%, or 2% in SbI3. A larger cell for the vibrations moved six crystals' entropies by up to 1.6%, and their lowest optical modes by up to 7%, but in 39 whose first cell had forces of over 0.04 eV/Å it moved the entropy by up to 6%, and in 17 of those a low mode by 10 to 58%. ", "For a random 30 early molecules of over 35 atoms, a longer search of the gas's shapes, from another seed, gained at most 0.6 kJ/mol (0.3% of the static energy). "], "spin": {"net_unpaired_electrons": "1", "about": "The lowest that was found in r²SCAN, for the molecule in its starting shape. It's held in both phases, with the crystal's molecules parallel.", "others_in_kJ_per_mol_above_it": {"3": 228}}, "sublimation": [{"change": "Cu(C13H17N2)2, crystal → Cu(C13H17N2)2, gas", "static_energy_kJ_per_mol": {"rev-vdW-DF2": 164.8, "r²SCAN-D4": 152.9, "r²SCAN+rVV10": 170.0, "PBE0-D4": 148.2, "range": "21.8 kJ/mol, 14% of their mean size"}, "enthalpy_at_298_K_kJ_per_mol_guessed_as_2RT_less": {"rev-vdW-DF2": 159.8, "r²SCAN-D4": 147.9, "r²SCAN+rVV10": 165.1, "PBE0-D4": 143.2, "range": "21.9 kJ/mol, 14% of their mean size"}}], "parts_of_the_first_static_energy_kJ_per_mol": {"parting_the_rigid_molecules_in_rev-vdW-DF2": 170.1, "their_relaxing_in_the_gas_in_rev-vdW-DF2": -5.3, "the_D4_term_of_r²SCAN-D4": 107.8, "the_D4_term_of_PBE0-D4": 173.8}, "in_rev-vdW-DF2": {"mean_bonds_Å": {"measured": {"Cu–N": 1.951}, "relaxed_crystal": {"Cu–N": 1.955}, "gas": {"Cu–N": 1.954}}, "crystal": {"density_g_per_cm3": 1.282, "short_contacts_between_molecules_Å": {"C···H": 2.61, "H···H": 2.16, "N···H": 2.74, "Cu···C": 4.21}, "space_group": "P-1", "hall_symbol": "-P 1", "cell_Å_and_degrees": [10.068, 11.087, 11.688, 73.445, 81.001, 75.914], "fractional_sites": "Cu 0.7128 0.1509 0.0560; N 0.7623 0.9718 0.1442; N 0.7160 0.1359 0.8925; N 0.5552 0.1999 0.1682; N 0.8009 0.2985 0.0124; C 0.8138 0.5214 0.4321; C 0.7063 0.1940 0.4459; C 0.8473 0.6153 0.4740; C 0.7449 0.5580 0.3286; C 0.6109 0.2812 0.4993; C 0.8194 0.1168 0.5061; C 0.8115 0.7452 0.4134; C 0.7092 0.6877 0.2681; C 0.6286 0.2909 0.6123; C 0.8363 0.1254 0.6197; C 0.5820 0.9899 0.3068; C 0.8098 0.3269 0.7993; C 0.7413 0.7825 0.3104; C 0.7403 0.2124 0.6738; C 0.6967 0.9222 0.2486; C 0.7546 0.2226 0.7964; C 0.5106 0.1186 0.2655; C 0.8385 0.3583 0.9006; C 0.3780 0.1599 0.3390; C 0.9202 0.4628 0.8752; C 0.8737 0.8874 0.0900; C 0.6679 0.0278 0.8768; C 0.4035 0.3398 0.0157; C 0.9565 0.2375 0.1744; C 0.4749 0.3302 0.1254; C 0.8339 0.3333 0.1147; H 0.8402 0.4198 0.4802; H 0.6926 0.1848 0.3581; H 0.9015 0.5873 0.5547; H 0.7173 0.4850 0.2961; H 0.5222 0.3427 0.4532; H 0.8942 0.0489 0.4640; H 0.8371 0.8188 0.4466; H 0.6529 0.7166 0.1885; H 0.5547 0.3599 0.6537; H 0.9242 0.0644 0.6673; H 0.5376 0.9333 0.3899; H 0.8413 0.3860 0.7120; H 0.2898 0.1934 0.2841; H 0.3824 0.2394 0.3764; H 0.3569 0.0789 0.4139; H 0.0162 0.4260 0.9197; H 0.8627 0.5470 0.9071; H 0.9489 0.4953 0.7785; H 0.9537 0.8361 0.1518; H 0.9212 0.9458 0.0089; H 0.8372 0.8138 0.0634; H 0.5911 0.0595 0.8107; H 0.6202 0.9791 0.9634; H 0.7529 0.9561 0.8463; H 0.3299 0.2752 0.0391; H 0.3479 0.4390 0.9795; H 0.4808 0.3108 0.9452; H 0.9729 0.2608 0.2561; H 0.9372 0.1390 0.1994; H 0.0514 0.2387 0.1130; H 0.5462 0.3970 0.0985; H 0.3991 0.3620 0.1956; H 0.7429 0.3326 0.1811; H 0.8535 0.4316 0.0899"}, "gas": {"Cu(C13H17N2)2": {"search": "The learned potential OrbMol-v2 relaxed 32 shaken starts, with any groups turned, and no other isomer tried. DFT relaxed the shape that it has in the crystal's start, and the potential's lowest. They ended within 0.3 kJ/mol.", "ligand_atoms_at_bonding_distance": "Cu has 4 N", "dipole_D_in_r²SCAN": 0.48, "structure_Å": "Cu -0.208 -0.148 0.676; N -0.751 -1.010 -0.989; N 1.040 1.216 0.050; N -1.992 -0.065 1.475; N 0.859 -0.741 2.205; C -3.005 -3.267 -4.974; C 4.801 4.544 -0.860; C -2.965 -4.017 -3.797; C -2.721 -1.900 -4.934; C 4.046 4.785 0.289; C 4.704 3.309 -1.506; C -2.642 -3.403 -2.585; C -2.391 -1.288 -3.724; C 3.196 3.796 0.789; C 3.849 2.325 -1.011; C -3.086 -1.194 -0.350; C 2.621 0.864 1.858; C -2.347 -2.035 -2.539; C 3.086 2.560 0.140; C -2.005 -1.378 -1.234; C 2.175 1.499 0.683; C -3.088 -0.554 0.910; C 2.020 -0.205 2.560; C -4.432 -0.449 1.607; C 2.778 -0.727 3.766; C 0.283 -1.254 -1.993; C 0.690 1.946 -1.167; C -2.112 2.172 2.510; C 0.665 -3.200 2.189; C -2.065 0.659 2.743; C 0.321 -1.898 2.918; H -3.261 -3.746 -5.921; H 5.469 5.316 -1.249; H -3.189 -5.086 -3.822; H -2.762 -1.305 -5.849; H 4.119 5.747 0.800; H 5.302 3.111 -2.399; H -2.615 -3.986 -1.661; H -2.177 -0.217 -3.692; H 2.606 3.979 1.690; H 3.780 1.356 -1.513; H -4.048 -1.558 -0.709; H 3.575 1.222 2.247; H -4.684 0.596 1.847; H -4.436 -1.012 2.554; H -5.226 -0.854 0.968; H 2.981 -1.806 3.682; H 2.204 -0.575 4.695; H 3.736 -0.205 3.870; H 0.198 -2.264 -2.428; H 1.268 -1.161 -1.513; H 0.243 -0.532 -2.829; H 0.876 3.028 -1.060; H -0.379 1.793 -1.374; H 1.259 1.600 -2.049; H -3.009 2.458 1.939; H -2.121 2.714 3.469; H -1.227 2.490 1.936; H 0.274 -3.167 1.160; H 1.754 -3.350 2.134; H 0.220 -4.066 2.705; H -1.155 0.422 3.318; H -2.925 0.341 3.357; H -0.775 -1.794 2.950; H 0.671 -1.944 3.964"}}}, "run_times": ["r²SCAN single point on a molecule, to choose its spin, in VASP, 2 runs (65 atoms): 195 to 441 s each on 16 vCPUs (AMD EPYC).", "rev-vdW-DF2 relaxation of a crystal and its cell in VASP (130 atoms): 1,533 s on 16 vCPUs (AMD EPYC).", "single points on a crystal, up to r²SCAN+rVV10, in VASP (130 atoms): 1,762 s on 16 vCPUs (AMD EPYC).", "single points on a crystal, up to PBE0, in VASP (130 atoms): 27,949 s on 32 vCPUs (AMD EPYC).", "rev-vdW-DF2 single point on a molecule in its crystal's shape, in VASP (65 atoms): 439 s on 16 vCPUs (AMD EPYC).", "a search of a molecule's shapes, with the learned potential OrbMol-v2 (65 atoms): 239 s on 8 vCPUs (AMD EPYC).", "rev-vdW-DF2 relaxation of a molecule in VASP, 2 runs (65 atoms): 2,010 to 3,037 s each on 16 vCPUs (AMD EPYC, Intel Xeon).", "single points on a molecule, up to r²SCAN+rVV10, in VASP (65 atoms): 1,975 s on 16 vCPUs (AMD EPYC).", "single points on a molecule, up to PBE0, in VASP (65 atoms): 1,152 s on 16 vCPUs (AMD EPYC)."]}